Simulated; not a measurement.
{"formula": "MnHf3N4", "space_group": "I4/mmm", "property": "magnetocrystalline anisotropy and orbital moments", "method": {"name": "r²SCAN with spin–orbit coupling, in the projected form, by second variation, summed by tetrahedra", "program": "dft", "known_error": "On 20 ferromagnetic metals in our tests, given their measured structures and orders, it had the measured easy direction for 16 and the anisotropy constant within a factor of two for 10, but another order can reverse its sign. r²SCAN has no unique form for spins that can tilt. On 60 random magnets with small cells, in the DFT code but with smearing, older PAW data and coarser k-meshes, the spin–orbit part in its multicollinear form, which we trust less, differed from the projected form's by a median of 21%, and had the other sign for 6. In the projected form, second variation came within 10% of self-consistent runs for 56 of the 58 of those that had both."}, "notes": ["With so heavy an element, second variation can be a third off a self-consistent result.", "The anisotropy is for 0 K, and includes the dipolar energy. We haven't tested the orbital moments against measurements.", "An element's sites are numbered as they come in the structure.", "The remaining notes are on the crystal's structure and ground state.", "r²SCAN can give a metal moments that are too large, or that the real one lacks, and can choose the wrong order."], "values": {"anisotropy_constant_MJ_per_m3": 0.089, "anisotropy_energy_meV_per_magnetic_atom": 0.051, "easy_axis": "[110]", "hard_axis": "c", "direction_is_clear_of_the_k_point_error": true, "orbital_moments_μB": {"spins along [110]": {"Mn": 0.007, "Hf1": -0.003}, "spins along [1 −1 0]": {"Mn": 0.007, "Hf1": -0.002}}}, "structure": {"cell": {"a": 4.488, "c": 9.054}, "sites": [["Mn", "2a", 0, 0, 0], ["Hf", "2b", 0, 0, 0.5], ["Hf", "4d", 0, 0.5, 0.25], ["N", "4c", 0, 0.5, 0], ["N", "4e", 0, 0, 0.2534]], "relaxed_in": "r²SCAN", "starting_structure": "a calculated one from the Alexandria database"}, "ground_state": {"method": "r²SCAN", "program": "dft", "energy_above_hull_meV_per_atom": 19, "magnetic_order": "antiferromagnetic"}, "notes_on_the_results": {"notes": ["In the calculated order, spins are opposed in all of the Mn–Mn pairs at 4.49 Å and in half at 5.53 Å. The real crystal's pattern can be another.", "Spin–orbit coupling is added to the collinear state by second variation. In r²SCAN the spin moments within atomic spheres are Mn ±3.96, N2 ±0.05 μB.", "The easiest direction is [110]. Spins along [1 −1 0] cost 0.051 meV per magnetic atom more, and along c, the hardest, 0.061. The barrier between the first two is K = 0.089 MJ/m³, to within about 0.010 from the k-points and how they are summed. The order has less symmetry than the crystal, and this is for the domain whose spins are reversed by the shortest step along [1 −1 1] and kept by that along [111].", "In meV per magnetic atom, the energy along [1 −1 0] less that along [110] is made of +0.0379 from spin–orbit coupling in second variation with smearing, −0.0003 from removing the smearing and +0.0133 from the dipolar fields between the atoms (without a sample's shape). Half the change in each element's spin–orbit energy is Mn +0.0135, Hf +0.0241, N +0.0001. That splits what two elements cause together equally between them, and would add up to the first part if second order were exact.", "Orbital moments are means over a site's atoms, projected on orthogonalised (Löwdin) atomic orbitals, in second variation, and positive where parallel to the atom's spin.", "The dipolar part is summed over the spin density of the run without spin–orbit coupling. It leaves out each atom's field on itself, taking an atom to be all the points that lie nearest to it.", "In its projected form, r²SCAN sees the spin density only along the direction that is being tested, so a tilt of the spins away from that direction has no exchange field.", "The finest k-mesh has 1,728 points. The directions' energies are summed on it by tetrahedra, which have no smearing but converge more slowly with the k-mesh. The density, the spin and orbital moments and the elements' shares have a Gaussian smearing of 0.1 eV. The PAW data and the cutoff, of 561 eV, are the defaults of the DFT code."]}, "run_times": {"this_property": ["r²SCAN single point (16 atoms, 216 k-points, spin-polarised): 16 s on 8 vCPUs (Intel Xeon).", "NumPy and SciPy, dipolar sum over the spin density: 4 s on 8 vCPUs (Intel Xeon).", "r²SCAN single point with force-theorem magnetic anisotropy, continued from the converged state (16 atoms, 216 k-points, 1,728-point k-mesh for the non-self-consistent bands, spin-polarised): 3.5 min on 8 vCPUs (Intel Xeon).", "Together these used 31 vCPU-minutes."]}}